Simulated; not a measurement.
{"formula": "AgNbF6", "space_group": "P4_2/mcm", "property": "elastic stiffness", "method": {"name": "r²SCAN, from the stresses under strains of about 1% with the atoms relaxed, at 0 K", "program": "dft", "known_error": "In our tests of r²SCAN on semiconductors and insulators without moments, the bulk modulus was typically 6% from the measured one (167 crystals), and the shear modulus 4%, mostly too high (57)."}, "notes": ["The constants are the independent ones, in Voigt's notation, with x along a and y in the plane of a and b.", "The first three moduli are a polycrystal's, as Hill's means of Reuss's and Voigt's bounds, and they give the sound speeds and the Debye temperature. The hydrostatic bulk modulus is a single crystal's, in the limit of zero pressure. The minimum conductivity is Cahill's estimate of what vibrations alone would carry in the same solid fully disordered, at high temperature, and isn't the crystal's.", "An elastically stable crystal can still have unstable vibrations.", "The remaining notes are on the crystal's structure and ground state.", "r²SCAN puts Cu's and Ag's filled d levels too high, so such a compound's gap is typically 1 to 2 eV too narrow, and can close."], "caution": "Some of these results are doubtful; see the notes after them.", "values": {"bulk_modulus_GPa": 40.6, "shear_modulus_GPa": 4.0, "young_modulus_GPa": 11.6, "poisson_ratio": 0.45, "elastically_stable": true, "elastic_constants_GPa": {"C11": 54.6, "C12": 38.0, "C13": 32.4, "C33": 52.0, "C44": 1.0, "C66": 8.2}, "density_g_per_cm3": 4.47, "hydrostatic_bulk_modulus_GPa": 40.5, "bulk_modulus_bounds_GPa": [40.5, 40.8], "shear_modulus_bounds_GPa": [2.0, 5.9], "universal_anisotropy_index": 9.6, "bulk_over_shear_modulus": 10.2, "young_moduli_along_x_y_z_GPa": [25.2, 25.2, 29.3], "linear_compressibilities_along_x_y_z_per_TPa": [7.22, 7.22, 10.2], "longitudinal_sound_speed_km_per_s": 3.21, "transverse_sound_speed_km_per_s": 0.94, "mean_sound_speed_km_per_s": 1.08, "debye_temperature_K": 131, "minimum_lattice_thermal_conductivity_W_per_m_K": 0.47}, "structure": {"cell": {"a": 4.998, "c": 9.356}, "sites": [["Ag", "2b", 0, 0, 0.25], ["Nb", "2c", 0.5, 0.5, 0], ["F", "4i", 0.23, 0.23, 0], ["F", "8o", 0.3076, 0.3076, 0.3573]], "relaxed_in": "r²SCAN", "starting_structure": "a calculated one from the Materials Project"}, "ground_state": {"method": "r²SCAN", "program": "dft", "energy_above_hull_meV_per_atom": 0, "magnetic_order": "none"}, "notes_on_the_results": {"notes": ["The crystal is so anisotropic that its polycrystal's shear modulus, and what follows from that, is only a rough guide. The stiffness against the strain ε₄ is so near zero that a small error could make the crystal unstable.", "With so soft a strain, the shear modulus, and all that follows from that, is rough."]}, "run_times": {"this_property": ["r²SCAN relaxation in a fixed cell for the elastic constants, 4 runs (16 atoms, 72 k-points): from 10 s (3 steps) to 13 s (5 steps) on 16 vCPUs, summing to 44 s.", "r²SCAN relaxation in a fixed cell for the elastic constants (16 atoms, 72 k-points, 1 step): 10 s on 4 vCPUs (AMD EPYC).", "Together these used 12 vCPU-minutes."]}}